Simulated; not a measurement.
{"formula": "Mn5Fe5Si6", "space_group": "Amm2", "property": "magnetic ground state among collinear orders", "method": {"name": "r²SCAN", "program": "dft", "known_error": "On metals of V to Ni other than oxides and halides in our tests, it told rightly whether a magnet has a net moment or is an antiferromagnet in 82 of 96, made strong magnets' net moments 14% too large on average, and gave moments to 13 of 22 that have no magnetic order. Its competing phases and elements may have used one too. Put on one zero, their energies agreed within 0.13 meV per atom in nine of ten, but about one magnetic run in fifty ended in another state."}, "notes": ["The moments are spins alone, and a site's is that within a sphere whose radius is about 0.4 of its atom's shortest bond.", "A label such as Mn1 counts that element's sites, in the structure's order.", "Moments that are too large can reverse the polarisation's sign, as they do in iron.", "r²SCAN puts the magnetic metals Cr, Fe and Co too low in energy beside many of their compounds, so one that has been made can seem unstable, most of all where that element is among its competing phases.", "In our tests r²SCAN made most magnetic metals' net moments too large, a few by over half. A weak moment can be several times too large, and even a large one may not be real."], "caution": "Some of these results are doubtful; see the notes after them.", "structure": {"cell": {"a": 4.691, "b": 11.799, "c": 6.949}, "sites": [["Mn", "2a", 0, 0, 0], ["Mn", "4d", 0, 0.1163, 0.362], ["Mn", "4e", 0.5, 0.1173, 0.1283], ["Fe", "2b", 0.5, 0, 0.4961], ["Fe", "8f", 0.2496, 0.1692, 0.748], ["Si", "2a", 0, 0, 0.6486], ["Si", "2b", 0.5, 0, 0.8394], ["Si", "4d", 0, 0.2015, 0.0441], ["Si", "4e", 0.5, 0.197, 0.4493]], "relaxed_in": "r²SCAN", "starting_structure": "a calculated one from the Materials Project"}, "values": {"magnetic_order": "ferromagnetic", "kind_of_order_is_decided_in_this_method": true, "net_moment_μB_per_formula_unit": 24.39, "magnetisation_T": 1.48, "site_moments_μB": {"Mn1": 3.04, "Mn2": 3.17, "Mn3": 3.23, "Fe1": 2.3, "Fe2": 1.84, "Si1": -0.14, "Si2": -0.14, "Si3": -0.14, "Si4": -0.13}, "spin_polarisation_at_fermi_level_percent": -45, "list_of_orders": [{"order": "parallel spins", "energy_meV_per_magnetic_atom": 0}, {"order": "spins opposed in none of the Mn1–Mn2 pairs at 2.87 Å, none of the Fe1–Mn2 pairs at 2.87 Å, all of the Fe2–Mn2 pairs at 2.90 Å and none of the Fe2–Mn1 pairs at 2.90 Å", "energy_meV_per_magnetic_atom": 21}, {"order": "spins opposed in none of the Mn1–Mn2 pairs at 2.87 Å, none of the Fe1–Mn2 pairs at 2.87 Å, none of the Fe2–Mn2 pairs at 2.90 Å and all of the Fe2–Mn1 pairs at 2.90 Å", "energy_meV_per_magnetic_atom": 43}, {"order": "Fe opposed to Mn (spins opposed in none of the Mn1–Mn2 pairs at 2.87 Å, all of the Fe1–Mn2 pairs at 2.87 Å, all of the Fe2–Mn2 pairs at 2.90 Å and all of the Fe2–Mn1 pairs at 2.90 Å)", "energy_meV_per_magnetic_atom": 119}]}, "ground_state": {"method": "r²SCAN", "program": "dft", "energy_above_hull_meV_per_atom": 10}, "notes_on_the_results": {"notes": ["By their coarse meshes of k-points, the list's energies can be several meV off.", "The polarisation is averaged over about 0.1 eV, and is negative since it favours the minority spin.", "Learned potentials relaxed some other structures of this formula and put them higher, and DFT didn't calculate them, so one may still be lower.", "This is the lowest state found from 40 collinear starts. The list's distances and energies, per Mn or Fe atom, are from rougher runs with fewer k-points, on the structure relaxed from parallel spins. With the two compared states relaxed and with the full k-points, the best other state lies 19.6 meV per Mn or Fe atom higher. The list leaves out further states, from +46 up."]}}